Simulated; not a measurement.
{"what": "the Si 2p and O 1s XPS lines at a defect", "defect": "a vacancy of Si", "place": "2.9 Å into the Si from interface 1, Si(110) under SiO₂", "stack": "SiO₂ on Si(110)", "series": ["XPS lines: the Si vacancy in a stack of SiO₂ on Si(110), by its depth at interface 1, Si(110) under SiO₂"], "model": "The clean cell has 231 atoms and is 10.9 × 11.5 Å in the plane. It repeats 19 Å of Si and 12 Å of amorphous SiO₂, with no vacuum. In the plane the Si has r²SCAN's lattice constant (a = 5.444 Å). The film is one small, fully bonded network of about 2.3 g/cm³, which stands in for the glass. The channel's atoms with one, two and three bonds to O number 10, 1 and 0 at interface 1, and 10, 0 and 0 at interface 2. The cell is one of 48 networks that were annealed by switching bonds under a model of springs, with six H atoms on chosen sorts of site. The learned potential PET-MAD relaxed the lowest, and r²SCAN chose among eight for a low energy, a clean gap, a small field in the channel and a usual density. The cell was aged until 47 anneals and pushes with PET-MAD proposed nothing that r²SCAN put 0.01 eV lower. r²SCAN then relaxed its atoms and its period. A real interface has many local structures, and this is only one.", "method": "XPS binding energies by ΔSCF in VASP 6.6.1, with plane waves to 420 eV and PAW potentials, in the screened hybrid HSE06, the meta-GGA r²SCAN and the GGA PBEsol, each self-consistent. A binding energy is the total energy with one core electron taken from one atom, less the ground state's, with the atoms held. The valence electrons relax about the hole. The hole is spherical and has no spin, and the other core electrons are frozen, so there are no multiplets, spin–orbit splittings, satellites or widths. The structures were relaxed beforehand in our DFT code's HSE06. The runs have the one k-point (¼, ¼, ¼). The electron leaves the cell, and the hole's periodic images are removed by this study's own solution of Komsa and Pasquarello's model, with the layers' calculated optical permittivities. That leaves a lone hole at its nearest interface, with the thick layer on each side going on for ever, and with any layer of under 8.5 Å between them as it is. No layer has free carriers. The defect has the lowest form that a search found near its site, from starts that were built by rule or proposed by learned potentials. It's named as it was built, and its bonds show what it became. Only a few of the added and near atoms have a hole. Most near ones were picked for a bond to an added atom or for the largest change of their potential in our DFT code, so they aren't typical. Each charge has the spin that a search for lower electronic states found in our DFT code, and keeps it with the hole. Of the charges that stayed at the defect, those given are up to three that HSE06 has lowest as the Fermi level crosses the gap of Si, with the one at its top, and the neutral one of a bare O vacancy. None under −4 was tried, and those over +4 only for some impurities and added protons. The defect's own images are removed by that model too, with static permittivities, and its cell is lined up with the clean stack at the far atoms. The PAW files are H, O and Si_GW. VASP's warning from BRMIX comes once, as a charged cell's run starts from neutral atoms' densities, and is harmless there. Where mixing didn't settle, a run went on by direct minimisation, and any error from FEXCP is that first try's.", "known_errors": "Against measurements, this study's HSE06 values (r²SCAN's at metals) were off on average by 0.32 eV (28.4%) in 55 shifts of atoms at interfaces or defects (with the right sign in 50 of the 51 of 0.3 eV or more), 0.33 eV (12.1%) in 16 shifts between layers (with the right sign in 16 of the 16 of 0.3 eV or more) and 0.42 eV (42% of a typical shift of 1 eV) in 38 lines counted from another element's or from a metal's Fermi level. Our marks are 25% with nine right signs in ten for each of the first two groups, and 0.5 eV for the third. By those, the first misses. Without GeO₂'s values, whose miss led us to change Ge's PAW file, the first group was 0.29 eV (26.6%) off, and the first misses. 49 more measured values have no calculated one. A measured peak's assignment to a bonding is itself often inferred, and some were measured on another shell, as Ga's and Ge's 3d. Of the shifts in the first two groups, Si's 36 were 0.20 eV (10.8%) off; O's 12 were 0.50 eV (32.1%) off. As a test of the frozen core, HSE06's shifts between gas molecules were set against all-electron ΔSCF in PySCF: Si 2p was, on average over 5 shifts, 0.26 eV (12%) too large; O 1s was, on average over 15 shifts, 0.02 eV (1%) off. In r²SCAN, a cell of twice the area moved six shifts in three clean stacks by up to 0.04 eV (4% of a shift of 1 eV), and a 4 × 4 mesh of k-points by up to 0.01. A shift between two layers includes this model's interface dipole. Its error can only be judged from the band offsets, which have the functional's own error too. In our DFT code's HSE06 its barrier for holes from Si into amorphous SiO₂, as a mean over its interfaces, is 0.91 eV (20%) under the median of 4 laboratories' measurements. Over this study's defects the size checks average 0.02, 0.03 and 0.07 eV at charges 0, ±1 and ±2 (about 9, 3 and 6% of the initial-state changes), though far-reaching forms have none. At ±3 and ±4, where few have one, the correction for the defect's images averages 0.4 eV (25%). No higher charge has one, so those are the least sure. ", "notes": ["In HSE06 and r²SCAN the hole on Si102 in charge −1 moves the unpaired electrons among the defect's atoms, which is counted in its screening, though sudden photoemission need not do that.", "The Fermi levels given are this cell's. With the changes of HSE06's energies in a cell of twice the area, another charge is the lowest over 13% of the gap.", "An unpaired electron splits the lines of the atoms that it lies on, and the values are of the mean.", "No value is given where the ground state's electrons don't lie as in the state that was relaxed. That is so in HSE06, r²SCAN and PBEsol for Si102 in charge 0 and O161 in charge 0."], "conventions": "A shift is positive where the binding energy is higher, and counts from a layer's mean line in the clean stack: Si 2p from that of the Si and O 1s from that of the amorphous SiO₂. A mean line is that of the layer's regular inner atoms, with their mean initial state and the mean screening of up to three of them. A shift's initial-state part is that of the core's Kohn–Sham level in the ground state, and its final-state part is the rest, which comes from how the hole is screened. Each binding energy is calculated as a difference from the same line in a gas, and put on an absolute scale by the measured Si 2p at 107.3 eV in SiH₄ (as given in Ozaki, arXiv:1607.05544, 2016) and O 1s at 539.9 eV in H₂O (as given in Huang, J. Chem. Theory Comput., 20, 7990, 2024). A shift uses no measured value. The valence edge of Si is its bulk's, at the layer's middle in the clean stack, in each functional's own bands, and a crystal's includes spin–orbit coupling. Its distance from this cell's last filled level is our DFT code's, with r²SCAN's for PBEsol. A measurement from the Fermi level is higher by that level's height over the edge. An IAO charge is an atom's charge in our DFT code's intrinsic atomic orbitals, in HSE06, without the hole. Atoms keep their numbers in the clean stack. A depth counts from the plane that divides two layers, which an interface's own atoms can lie on either side of. Both interfaces are Si(110) under SiO₂. Added atoms follow the last. A change is an atom's binding energy with the defect, less its own in the clean stack. Places in Å count from the defect's centre, with z across the layers. A size check is what a cell of twice the area, relaxed again, would add to a line's initial-state part, going by the potential at that atom in our DFT code's HSE06. The values don't include it.", "mean_lines_of_the_clean_stack": [{"line": "Si 2p", "layer": "Si", "inner_atoms": 72, "of_which_a_hole_counts_in_the_mean": 1, "shift_eV": "the zero", "Si 2p binding energy from the valence edge of Si, eV": {"HSE06": 99.14, "r²SCAN": 99.28, "PBEsol": 99.59}, "standard_deviation_of_their_initial_state_shifts_in_PBEsol_eV": 0.04, "slope_of_the_layer's_initial_state_shifts_along_z_in_PBEsol_eV_per_nm": 0.02, "part of the line that is screening by the other layers, in the continuum model, eV": 0.02}, {"line": "Si 2p", "layer": "amorphous SiO₂", "inner_atoms": 17, "of_which_a_hole_counts_in_the_mean": 3, "shift_eV": {"HSE06": 3.9, "r²SCAN": 4.02, "PBEsol": 3.65}, "Si 2p binding energy from the valence edge of Si, eV": {"HSE06": 103.04, "r²SCAN": 103.3, "PBEsol": 103.24}, "standard_deviation_of_their_initial_state_shifts_in_PBEsol_eV": 0.13, "slope_of_the_layer's_initial_state_shifts_along_z_in_PBEsol_eV_per_nm": 0.04, "part of the line that is screening by the other layers, in the continuum model, eV": -0.26}, {"line": "O 1s", "layer": "amorphous SiO₂", "inner_atoms": 34, "of_which_a_hole_counts_in_the_mean": 3, "shift_eV": "the zero", "O 1s binding energy from the valence edge of Si, eV": {"HSE06": 532.06, "r²SCAN": 532.38, "PBEsol": 532.55}, "standard_deviation_of_their_initial_state_shifts_in_PBEsol_eV": 0.11, "slope_of_the_layer's_initial_state_shifts_along_z_in_PBEsol_eV_per_nm": 0.04, "part of the line that is screening by the other layers, in the continuum model, eV": -0.22}], "the_same_atoms_in_the_clean_stack": [{"atom": "Si102", "place": "2.9 Å into the Si from interface 1", "bonds_angstrom": {"Si107": 2.338, "Si92": 2.346, "Si111": 2.353, "Si101": 2.371}, "iao_charge": -0.06, "Si 2p shift, eV": {"HSE06": -0.05, "r²SCAN": -0.05, "PBEsol": -0.05}, "parts_of_PBEsol's_shift_eV": {"initial_state": -0.12, "final_state": 0.07}}, {"atom": "O161", "place": "0.2 Å into the amorphous SiO₂ from interface 1", "bonds_angstrom": {"Si137": 1.621, "Si112": 1.65}, "bond_angles_degrees": [137], "iao_charge": -0.91, "O 1s shift, eV": {"HSE06": -1.09, "r²SCAN": -1.1, "PBEsol": -1.1}, "parts_of_PBEsol's_shift_eV": {"initial_state": -0.03, "final_state": -1.07}}], "with_the_defect": [{"charge": "0", "net_spin_moment_mu_B": 0, "hirshfeld_spins_in_dft's_HSE06": {"Si98": 0.13, "Si102": -0.14}, "Fermi levels at which our DFT code's HSE06 has it lowest of the charges that stayed at the defect, in eV over the valence edge of Si where that layer comes nearest, in a gap of 1.13 eV": [0.0, 0.68], "place": "2.9 Å into the Si from interface 1", "atoms_with_a_hole": [{"atom": "Si102", "which": "2.3 Å from the defect's centre", "place": "2.8 Å into the Si from interface 1", "bonds_angstrom": {"Si92": 2.319, "Si111": 2.337, "Si107": 2.387}, "bond_angles_degrees": [104, 104, 112], "iao_charge": -0.12, "size_check_eV": 0.26}, {"atom": "O161", "which": "2.6 Å from the defect's centre", "place": "0.4 Å into the Si from interface 1", "bonds_angstrom": {"Si137": 1.642, "Si112": 1.673}, "bond_angles_degrees": [141], "iao_charge": -0.9, "size_check_eV": 0.05}], "near_atoms_angstrom": {"Si89": [1.34, 0.08, -1.3], "Si112": [1.53, 0.2, 1.41], "Si102": [-1.52, -1.72, 0.05], "Si98": [-1.53, 1.8, 0.01], "O161": [0.3, 0.63, 2.46], "Si80": [-0.01, 0.04, -3.44], "Si91": [2.65, -1.86, -1.77], "Si107": [-0.18, -3.7, 0.02], "Si109": [2.63, -1.89, 1.9], "Si106": [-0.18, 3.77, -0.08], "Si85": [2.68, 1.95, -1.82], "Si92": [-2.83, -1.9, -1.86], "Si120": [-2.76, 1.88, 2.0], "Si137": [-0.17, 1.85, 3.45], "Si88": [-2.85, 1.95, -1.88], "Si111": [-2.78, -1.93, 2.01], "Si119": [2.91, 2.07, 1.75]}}, {"charge": "−1", "net_spin_moment_mu_B": 1, "hirshfeld_spins_in_dft's_HSE06": {"Si98": 0.24, "Si102": 0.23}, "Fermi levels at which our DFT code's HSE06 has it lowest of the charges that stayed at the defect, in eV over the valence edge of Si where that layer comes nearest, in a gap of 1.13 eV": [0.68, 1.04], "place": "2.9 Å into the Si from interface 1", "atoms_with_a_hole": [{"atom": "Si102", "which": "2.2 Å from the defect's centre", "place": "2.9 Å into the Si from interface 1", "bonds_angstrom": {"Si92": 2.331, "Si111": 2.348, "Si107": 2.361}, "bond_angles_degrees": [102, 102, 107], "iao_charge": -0.22, "Si 2p shift, eV": {"HSE06": -1.13, "r²SCAN": -1.12, "PBEsol": -0.93}, "parts_of_PBEsol's_shift_eV": {"initial_state": -0.6, "final_state": -0.33}, "change_eV": {"HSE06": -1.08, "r²SCAN": -1.07, "PBEsol": -0.88}, "parts_of_PBEsol's_change_eV": {"initial_state": -0.48, "final_state": -0.4}, "size_check_eV": 0.03}, {"atom": "O161", "which": "2.6 Å from the defect's centre", "place": "0.4 Å into the Si from interface 1", "bonds_angstrom": {"Si137": 1.637, "Si112": 1.673}, "bond_angles_degrees": [141], "iao_charge": -0.9, "O 1s shift, eV": {"HSE06": -1.37, "r²SCAN": -1.37, "PBEsol": -1.33}, "parts_of_PBEsol's_shift_eV": {"initial_state": -0.01, "final_state": -1.32}, "change_eV": {"HSE06": -0.28, "r²SCAN": -0.27, "PBEsol": -0.23}, "parts_of_PBEsol's_change_eV": {"initial_state": 0.02, "final_state": -0.25}, "size_check_eV": 0.0}], "near_atoms_angstrom": {"Si89": [1.26, 0.09, -1.24], "Si112": [1.54, 0.19, 1.41], "Si102": [-1.41, -1.69, 0.04], "Si98": [-1.38, 1.74, -0.04], "O161": [0.33, 0.61, 2.48], "Si80": [-0.03, 0.04, -3.43], "Si91": [2.61, -1.84, -1.75], "Si107": [-0.22, -3.73, 0.02], "Si85": [2.64, 1.94, -1.8], "Si109": [2.63, -1.9, 1.9], "Si120": [-2.7, 1.87, 1.91], "Si106": [-0.21, 3.8, -0.08], "Si92": [-2.8, -1.9, -1.81], "Si111": [-2.74, -1.94, 1.96], "Si88": [-2.82, 1.96, -1.84], "Si137": [-0.16, 1.85, 3.43], "Si119": [2.91, 2.06, 1.73]}, "PBEsol's initial-state changes of the near atoms' lines, with no hole, eV": {"Si89 2p": 0.37, "Si112 2p": 0.03, "Si102 2p": -0.48, "Si98 2p": -0.39, "O161 1s": 0.02, "Si80 2p": -0.02, "Si91 2p": -0.28, "Si107 2p": -0.31, "Si85 2p": -0.34, "Si109 2p": -0.29, "Si120 2p": -0.33, "Si106 2p": -0.31, "Si92 2p": -0.42, "Si111 2p": -0.32, "Si88 2p": -0.44, "Si137 2p": -0.09, "Si119 2p": -0.34}}, {"charge": "−2", "net_spin_moment_mu_B": 0, "Fermi levels at which our DFT code's HSE06 has it lowest of the charges that stayed at the defect, in eV over the valence edge of Si where that layer comes nearest, in a gap of 1.13 eV": [1.04, 1.13], "place": "2.9 Å into the Si from interface 1", "new_bonds_angstrom": {"Si89–Si112": 2.56}, "broken_bonds_angstrom": {"Si80–Si89": 2.67}, "atoms_with_a_hole": [{"atom": "Si102", "which": "2.1 Å from the defect's centre", "place": "3.0 Å into the Si from interface 1", "bonds_angstrom": {"Si107": 2.332, "Si92": 2.35, "Si111": 2.378}, "bond_angles_degrees": [98, 101, 104], "iao_charge": -0.25, "Si 2p shift, eV": {"HSE06": -1.4, "r²SCAN": -1.36, "PBEsol": -1.16}, "parts_of_PBEsol's_shift_eV": {"initial_state": -1.04, "final_state": -0.12}, "change_eV": {"HSE06": -1.34, "r²SCAN": -1.31, "PBEsol": -1.11}, "parts_of_PBEsol's_change_eV": {"initial_state": -0.92, "final_state": -0.19}, "size_check_eV": 0.07}, {"atom": "O161", "which": "2.7 Å from the defect's centre", "place": "0.3 Å into the Si from interface 1", "bonds_angstrom": {"Si137": 1.623, "Si112": 1.678}, "bond_angles_degrees": [140], "iao_charge": -0.9, "O 1s shift, eV": {"HSE06": -1.79, "r²SCAN": -1.75, "PBEsol": -1.66}, "parts_of_PBEsol's_shift_eV": {"initial_state": -0.43, "final_state": -1.23}, "change_eV": {"HSE06": -0.7, "r²SCAN": -0.66, "PBEsol": -0.56}, "parts_of_PBEsol's_change_eV": {"initial_state": -0.41, "final_state": -0.15}, "size_check_eV": -0.03}], "near_atoms_angstrom": {"Si89": [0.84, 0.13, -0.95], "Si102": [-1.21, -1.71, -0.07], "Si98": [-1.14, 1.75, -0.2], "Si112": [1.56, 0.17, 1.51], "O161": [0.36, 0.58, 2.61], "Si91": [2.45, -1.72, -1.68], "Si80": [-0.06, 0.04, -3.46], "Si85": [2.49, 1.84, -1.74], "Si120": [-2.55, 1.84, 1.75], "Si111": [-2.62, -1.94, 1.83], "Si109": [2.67, -1.88, 1.94], "Si107": [-0.18, -3.8, 0.02], "Si92": [-2.77, -1.92, -1.82], "Si88": [-2.78, 1.95, -1.87], "Si106": [-0.16, 3.87, -0.08], "Si137": [-0.16, 1.87, 3.45], "Si119": [2.94, 2.03, 1.76]}, "PBEsol's initial-state changes of the near atoms' lines, with no hole, eV": {"Si89 2p": 0.27, "Si102 2p": -0.92, "Si98 2p": -0.64, "Si112 2p": -0.64, "O161 1s": -0.41, "Si91 2p": -0.57, "Si80 2p": -0.62, "Si85 2p": -0.68, "Si120 2p": -0.5, "Si111 2p": -0.52, "Si109 2p": -0.65, "Si107 2p": -0.69, "Si92 2p": -0.68, "Si88 2p": -0.64, "Si106 2p": -0.68, "Si137 2p": -0.43, "Si119 2p": -0.68}}], "agreement_of_the_functionals_on_the_changes": {"margin": 0.1, "all methods": {"on_each_atom's_sign": {"agree": 4, "disagree": 0}, "on_each_pair's_order": {"agree": 6, "disagree": 0}}, "r²SCAN against HSE06": {"on_each_atom's_sign": {"agree": 4, "disagree": 0}, "on_each_pair's_order": {"agree": 6, "disagree": 0}, "mean_difference": 0.0225, "mean_absolute_difference_as_percent_of_the_mean_size": 2.6, "mean_absolute_difference_in_changes_between_atoms_as_percent_of_their_mean_size": 3.1}, "PBEsol against HSE06": {"on_each_atom's_sign": {"agree": 4, "disagree": 0}, "on_each_pair's_order": {"agree": 6, "disagree": 0}, "mean_difference": 0.155, "mean_absolute_difference_as_percent_of_the_mean_size": 18.2, "mean_absolute_difference_in_changes_between_atoms_as_percent_of_their_mean_size": 16.9}}, "median minutes for one hole on 32 CPUs, with each functional starting from the last one's orbitals": {"PBEsol": 3.2, "r²SCAN": 4.2, "HSE06": 13.1}, "run_times": ["single points of the ground state in VASP, in PBEsol, then r²SCAN, then HSE06, 4 runs (230 to 231 atoms): 1,285 to 4,023 s each on 32 vCPUs (AMD EPYC, Intel Xeon).", "single points with a core hole in VASP, in PBEsol, then r²SCAN, then HSE06, 15 runs (230 to 231 atoms): 803 to 3,021 s each on 32 vCPUs (AMD EPYC, Intel Xeon).", "single points with a core hole in VASP, in PBEsol, then r²SCAN, 2 runs (230 atoms): 735 to 1,173 s each on 32 vCPUs (AMD EPYC, Intel Xeon)."]}